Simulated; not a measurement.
{"formula": "Cs2InCrF6", "space_group": "Fm-3m", "property": "Bader charges", "method": {"name": "r²SCAN+U (U = 1 eV on Cr), with Bader's analysis of the density", "program": "our DFT code", "known_error": "In our tests on over 100 crystals, our DFT code's and VASP's mean charges of an element differed by 0.01 e in the median, and by about 0.3 e at most, in perchlorates, where our DFT code's match a calculation with all the electrons."}, "notes": ["A Bader charge is not an oxidation state: in a salt it's usually smaller, and in an alloy it also counts how the atoms share the space.", "Our own script averages the atoms' charges, and gives any maximum of the density on a bond between two like atoms of a non-metal or metalloid to those atoms.", "The remaining notes are on the crystal's structure and ground state.", "In our tests on five chlorides and bromides, the gap in r²SCAN with a U was up to 1.5 eV too narrow. We have tested no fluoride, whose gap may be several eV too narrow.", "r²SCAN+U can choose the wrong magnetic order, or give one to a crystal that really has none."], "structure": {"cell": {"a": 9.116}, "sites": [["Cs", "8c", 0.25, 0.25, 0.25], ["In", "4a", 0, 0, 0], ["Cr", "4b", 0.5, 0.5, 0.5], ["F", "24e", 0.2886, 0, 0]], "relaxed_in": "r²SCAN+U (U = 1 eV on Cr)", "starting_structure": "a calculated one from the Alexandria database"}, "values": {"mean_charges_e": {"Cs": 0.91, "In": 0.98, "Cr": 2.03, "F": -0.8}, "mean_basin_volumes_Å3": {"Cs": 33.8, "In": 24.5, "Cr": 7.5, "F": 15.0}}, "ground_state": {"method": "r²SCAN+U", "program": "our DFT code", "energy_above_hull_meV_per_atom": 25, "magnetic_order": "antiferromagnetic"}, "run_times": {"this_property": ["Our DFT code, r²SCAN+U single point with Bader charges (20 atoms, 108 k-points, spin-polarised): 20 s on 16 vCPUs (Intel Xeon)."]}}